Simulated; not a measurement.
{"formula": "Al2Se5", "space_group": "C2/m", "property": "band gap", "method": {"name": "HSE06, without phonons or spin–orbit coupling, but for the values that name the coupling", "program": "dft", "known_error": "In our tests on 150 semiconductors to which it gave 1 to 4 eV, HSE06 missed the measured gap by 0.3 eV on average, and was up to about 1 eV too narrow in ionic ones."}, "notes": ["HSE06's band edges were sought on its k-mesh, at points where the ground state's bands lie at or near their edges, and where its own levels pointed to a narrower gap. So a place that symmetry doesn't fix is usually taken from those bands, and is only rough.", "Coordinates of k are in the reciprocal axes of the conventional cell."], "values": {"band_gap_eV": 2.06, "gap_type": "indirect", "valence_top_at": "near k = (0.15, 0.18, 0.07)", "conduction_bottom_at": "near k = (0.48, 0, −0.35)", "least_direct_gap_eV": 2.32, "least_direct_gap_at": "near k = (0.34, 0, −0.45)", "band_gap_with_spin_orbit_eV": 2.03}, "structure": {"cell": {"a": 12.763, "b": 3.777, "c": 9.018, "beta": 126.53}, "sites": [["Al", "4i", 0.3734, 0, 0.6049], ["Se", "2a", 0, 0, 0], ["Se", "4i", 0.1794, 0, 0.5996], ["Se", "4i", 0.4168, 0, 0.1169]], "relaxed_in": "r²SCAN+rVV10", "starting_structure": "a calculated one from the Alexandria database"}, "ground_state": {"method": "r²SCAN+rVV10", "program": "dft", "energy_above_hull_meV_per_atom": 36, "band_gap_eV": 1.53, "magnetic_order": "none"}, "notes_on_the_results": {"notes": ["The gap with spin–orbit coupling is HSE06's, less the 0.03 eV that the coupling takes from the gap in r²SCAN on this structure."]}, "run_times": {"this_property": ["HSE06 single point with band energies (7 atoms, 72 k-points, bands at 7 k-points): 22 s on 16 vCPUs (AMD EPYC).", "r²SCAN single point, 2 runs (7 atoms): 6 s (60 k-points) and 9 s (240 k-points) on 4 vCPUs (AMD EPYC).", "r²SCAN single point with band energies, 5 runs (7 atoms, 60 k-points): from 6 s (bands at 10 k-points) to 13 s (bands at 116 k-points) on 4 vCPUs (AMD EPYC), summing to 40 s.", "r²SCAN+SOC single point with band energies (7 atoms, 60 k-points, with a search for the band edges over many further k-points): 12 s on 16 vCPUs (AMD EPYC).", "Together these used 13 vCPU-minutes.", "Of these, the runs added for a study of the band edges with spin–orbit coupling (methods run: r²SCAN, r²SCAN+SOC) used 6.9 vCPU-minutes.", "A calculation may also rest on runs that weren't added for it."]}}